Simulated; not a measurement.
{"step": "Al(CH3)2Cl2* + Cu* → Al(CH3)Cl2* + Cu(CH3)*", "face": "η₂-CuAl(001)", "about": "Part of a network of reactions for the thermal atomic layer deposition of CuAl on itself. The slab was cut from the crystal at rev-vdW-DF2's lattice (a = 12.064, b = 4.085, c = 6.914 Å), and is 11.3 Å thick, with its lowest 70% of atoms held and Al and Cu outermost. That cell is monoclinic, with β = 124.9°. In rev-vdW-DF2 it had the lowest surface energy of 43 endings of 6 low-index faces that aren't polar, each in its smallest cell, at chemical potentials midway between those of the film's equilibria with its two neighbouring solids. In rev-vdW-DF2's tests of this slab with Cl, CO and an adatom, a finer k-mesh than the energies' moved an energy of adsorption by up to 0.02 eV (1.6%), a wider cell (where the site was the same) by 0.01 eV (1.1%), and more held layers by 0.05 eV (3.6%), where the percentages are of those energies' mean size. The film is taken to be this form of the crystal, though it may grow in another, or be amorphous.", "method": "Plane-wave PAW DFT in our DFT code. rev-vdW-DF2 made the structures and vibrations, from starts that learned potentials proposed, and r²SCAN+rVV10, optB88-vdW and RPBE are single points on those structures. optB88-vdW is close kin to rev-vdW-DF2, so their agreement shows little, and RPBE has no dispersion, so it binds large fragments too weakly. A star marks what is adsorbed. Each fragment is alone in its cell on a clean face, where a film that grows is crowded and rough. Energies are electronic, with no zero-point energy unless they say so. The slab is Al60Cu55, with its lowest 80 atoms held, in a cell of 1.23 nm² by 30 Å, with a dipole correction. Its k-mesh is 2×2 shifted for structures and 3×3 shifted for energies, which are extrapolated from a Gaussian smearing of 0.2 eV. Each energy had a search for lower electronic states. rev-vdW-DF2's also tested for a magnet, and the other methods have spin only where it found one. Wavenumbers are with the slab held still, so by the reduced mass the stretch of a bond to one of its atoms is too low, by up to about half where that atom is much the lighter. Reactants and products are each at their lowest found, and apart, from runs that aren't among those timed here. Atoms count as bonded within 1.22 times the sum of their covalent radii plus 0.1 Å, and hollows of different stacking aren't told apart.", "search": "The learned potential PET-MAD began 18 scans and 40 guesses with the bonds half made, and refined the lowest, which it also tried at 24 other places. Another learned potential climbed from 32 copies of the lowest tops. DFT tried 2 of the lowest paths, and a lower one may exist. Moves between sites and conformers are taken to be faster than the step. One calculator jumped between all these structures, which is the likely cause of any warning on its trajectory's energy.", "known_errors": ["Against 15 barriers of small molecules on Ru, Rh, Ir and NiAl, derived from measurements (three are those of functionals that match molecular beams, one of them RPBE), the mean absolute error was 0.41 eV (46% of the mean size) in rev-vdW-DF2, 0.50 (55%) in r²SCAN+rVV10, 0.35 (39%) in optB88-vdW and 0.16 (18%) in RPBE. On average rev-vdW-DF2 put the 7 from the gas 0.56 eV (77%) too low, the 5 splittings on the surface 0.29 eV (31%) too low and the 3 recombinations 0.28 eV (22%) too high. In rev-vdW-DF2, 29 differences between them of over 0.2 eV (0.87 on average) were 58% off, and 86% had the right sign. So rev-vdW-DF2 missed our pass mark (0.2 eV and 25%, with differences under 50% off and 85% right in sign). RPBE met it. Trends between faces are barely tested. No measured case had a halogen, a precursor or a large ligand, or was on Mo or a silicide.", "In all 26 whole reactions that were checked against tabulated enthalpies (of metal halides, carbonyls and RuO₄), all four methods put the way from the gaseous precursor to the film too far uphill, by a mean 1.6 to 1.9 eV a molecule (47% to 57% of the mean size). Their spread doesn't show this error, and how it's shared among the steps is unknown.", "A random 162 steps were searched again on PET-MAD alone, about three times as hard and from another seed. In rev-vdW-DF2 its top was over 0.1 eV lower (about 14% of a typical barrier) in 24, and that much higher in 11. Only 10 of the lower ones were converged saddles that lead to the products, and those were at most 0.5 eV lower.", "As a test of the program alone, VASP made r²SCAN+rVV10 single points on the same structures for 1099 steps of smaller fragments without spin. Its barriers differed from our DFT code's by a mean 0.004 eV (0.6% of their mean size), and by at most 0.03."], "outcome": "The top is a saddle that was converged on DFT's forces, with a negative curvature along its mode. DFT relaxations from its two sides gave the structures before and after it. Those could stop at 0.05 eV/Å, so either may be a shelf and no true minimum. It's the highest point of a path of several stages, not all of which DFT followed.", "top_above_the_reactants_eV": {"rev-vdW-DF2": 0.72, "r²SCAN+rVV10": 0.52, "optB88-vdW": 0.84, "RPBE": 0.73, "range": "0.32 eV, 46% of their mean size (0.32 eV without RPBE)"}, "reaction_energy_eV": {"rev-vdW-DF2": -0.63, "r²SCAN+rVV10": -0.9, "optB88-vdW": -0.5, "RPBE": -0.54, "range": "0.40 eV, 62% of their mean size (0.40 eV without RPBE)", "signs": "agree"}, "rates": {"about": "By transition-state theory, at kT/h over the highest in free energy of the top and the two sides, with no tunnelling, diffusion or count of equivalent paths. Where two fragments meet, a constant is per site, and is to be multiplied by both coverages. The adsorbate's atoms vibrate harmonically on a rigid slab, with imaginary modes and those under 50 cm⁻¹ raised to that, which understates the entropy of what is loosely bound.", "°C": [200, 300, 400], "forward": {"rev-vdW-DF2_zero_point_change_to_the_top_eV": -0.01, "rev-vdW-DF2_prefactor_over_the_top_at_300_°C_per_s": "1.0e+12", "log10_rate_constant_per_s": {"rev-vdW-DF2": [4.4, 5.7, 6.6], "r²SCAN+rVV10": [6.5, 7.5, 8.2], "optB88-vdW": [3.1, 4.6, 5.7], "RPBE": [4.3, 5.6, 6.6], "range": [3.4, 2.9, 2.5], "range_without_RPBE": [3.4, 2.9, 2.5]}}, "backward": {"rev-vdW-DF2_zero_point_change_to_the_top_eV": 0.01, "rev-vdW-DF2_prefactor_over_the_top_at_300_°C_per_s": "7.2e+12", "log10_rate_constant_per_s": {"rev-vdW-DF2": [-1.7, 0.8, 2.6], "r²SCAN+rVV10": [-2.4, 0.3, 2.2], "optB88-vdW": [-1.6, 0.9, 2.7], "RPBE": [-0.8, 1.6, 3.3], "range": [1.6, 1.3, 1.1], "range_without_RPBE": [0.8, 0.6, 0.5]}}}, "in_rev-vdW-DF2": {"apart": {"Al(CH3)2Cl2*": "Cl to 1 Al (×2)", "Cu*": "Cu to 3 Al and 2 Cu", "Al(CH3)Cl2*": "Al to 2 Al and 1 Cu; Cl to 1 Al (×2)", "Cu(CH3)*": "Cu to 3 Al and 2 Cu; C to 1 Al"}, "along_the_path": {"before": {"eV_against_the_top_on_the_structures_mesh": -0.16, "parting_Al1–C2_Å": 2.04, "forming_C2–Cu12_Å": 2.14, "bonded": "Cl to 1 Al (×2); Cu to 2 Al and 2 Cu"}, "top": {"eV_against_the_top_on_the_structures_mesh": 0.0, "parting_Al1–C2_Å": 2.26, "forming_C2–Cu12_Å": 2.03, "bonded": "Cl to 1 Al (×2); Cu to 2 Al and 2 Cu"}, "after": {"eV_against_the_top_on_the_structures_mesh": -0.41, "parting_Al1–C2_Å": 3.72, "forming_C2–Cu12_Å": 1.94, "bonded": "Al to 1 Al and 1 Cu; Cl to 1 Al (×2); Cu to 2 Al and 2 Cu"}}, "at_the_top": {"bonds_to_the_slab_Å": {"Cl10–Al(s)": [2.55], "Cl11–Al(s)": [2.3], "Cu12–Al(s)": [2.4, 2.43], "Cu12–Cu(s)": [2.46, 2.73]}, "own_bonds_Å": {"Al1–C2": 2.26, "Al1–C6": 1.96, "Al1–Cl10": 2.28, "Al1–Cl11": 2.49, "Al1–Cu12": 2.4, "C2–Cu12": 2.03}, "bader_charge_e": -1.37, "bader_charges_e": {"Al1": 2.18, "C2": -0.55, "C6": -0.69, "Cl10": -0.86, "Cl11": -0.88, "Cu12": -0.64}, "work_function_eV": {"clean": 4.09, "with_it": 4.11}, "d_band_centre_of_the_bonded_atoms_when_clean_eV": -3.45, "largest_move_of_a_slab_atom_Å": 0.4, "wavenumbers_cm-1": "48i 50 51 59 73 86 108 120 131 142 149 159 184 197 199 257 300 327 438 535 635 651 678 706 1161 1191 1381 1389 1406 1410 2905 2937 2974 3009 3021 3022", "structure_Å": "Al1 0.00 0.00 3.21; C2 0.60 -2.11 3.75; H3 1.46 -1.70 4.30; H4 -0.25 -2.23 4.44; H5 0.90 -3.13 3.44; C6 -0.34 0.57 5.05; H7 -0.28 1.66 5.13; H8 0.39 0.13 5.76; H9 -1.35 0.27 5.38; Cl10 1.94 0.90 2.40; Cl11 -1.55 1.77 2.40; Cu12 0.35 -1.87 1.75; Al(s) 1.47 -0.35 0.22; Al(s) -2.09 1.45 0.18; Al(s) -0.14 -3.19 -0.19; Cu(s) 2.29 -2.82 0.07; Cu(s) -1.04 -0.85 -0.01"}}, "run_times": ["a search for a fragment's poses with the learned potential PET-MAD (126 atoms): 1,013 s on 16 vCPUs (AMD EPYC).", "a search for a step's saddles with the learned potential PET-MAD (127 atoms): 2,657 s on 16 vCPUs (AMD EPYC).", "rev-vdW-DF2 search for a saddle and its ends in our DFT code, with the learned potential PET-MAD choosing the steps, 2 runs (127 atoms): 1,257 to 1,560 s each on 16 vCPUs (Intel Xeon).", "rev-vdW-DF2 relaxation of a slab in our DFT code (115 atoms): 109 s on 16 vCPUs (Intel Xeon).", "rev-vdW-DF2 single point on a slab in our DFT code, with a search for lower electronic states, 3 runs (115 to 127 atoms): 36 to 788 s each on 16 vCPUs (AMD EPYC).", "r²SCAN+rVV10 single point on a slab in our DFT code, with a search for lower electronic states, 2 runs (115 to 127 atoms): 228 to 248 s each on 16 vCPUs (AMD EPYC).", "optB88-vdW single point on a slab in our DFT code, with a search for lower electronic states, 2 runs (115 to 127 atoms): 78 to 135 s each on 16 vCPUs (AMD EPYC, Intel Xeon).", "RPBE single point on a slab in our DFT code, with a search for lower electronic states, 2 runs (115 to 127 atoms): 82 to 85 s each on 16 vCPUs (AMD EPYC).", "searches for saddles and their ends with a learned potential, and not DFT (127 atoms): 15 s on one shared H100.", "rev-vdW-DF2 force constants of an adsorbate by finite differences in our DFT code, 2 runs (127 atoms): 1,024 to 1,347 s each on 16 vCPUs (AMD EPYC)."]}